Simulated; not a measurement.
{"property": "adsorption energy", "adsorbate": "CrCp2", "adsorbate_name": "bis(cyclopentadienyl)chromium", "adsorbate_formula": "C10H10Cr", "surface": "bare Cu(111)", "series": ["Adsorption of compounds of Cr on bare Cu(111), changing the ligands", "Adsorption of the compounds MCp2 on bare Cu(111), changing the central atom M", "Adsorption of CrCp2 on the metals, nitrides and oxides that meet in selective deposition, changing the surface"], "definition": "The energy of the slab with one adsorbate, less those of the relaxed clean slab and the free adsorbate, so that a negative one means binding. It has no zero-point, thermal or spin–orbit term.", "method": "Plane-wave PAW DFT, with a dipole correction and Gaussian smearing of 0.2 eV, extrapolated to none. r²SCAN+rVV10 relaxed the slabs at a cutoff of 570 eV with a shifted 2×2 mesh, and their energies are single points with a shifted 4×4 mesh. rev-vdW-DF2 and vdW-DF2 each relaxed the lowest structure and its references again, with no search of its own (so a looser form may be lower in it) and with the slab scaled to its own lattice, at 510 eV (570 for vdW-DF2). The free adsorbate is in a box, at Γ with 0.01 eV of smearing, relaxed from a conformer that the learned potential OrbMol chose. The DFT code's cutoffs are the middle of a smooth edge, and its single points have its search for lower electronic states. Its runs with the adsorbate are spin-polarised, with a free moment.", "slab": "The slab was cut from the bulk crystal, with 4 atomic layers. The lowest 2 are held at the bulk's places. Its cell has 64 Cu, and one adsorbate on one side, which is 1.14 per nm².", "search": "The learned potential PET-MAD with D3 and another learned potential proposed poses from 240 starts and 48 further moves. DFT took a few steps in 14 trials, and went on to relax 4. The search was for the whole molecule, and didn't look for its reactions, whose products may lie much lower. A further search with PET-MAD, from 80 more starts, let the molecule's ligands slip on its metal, and DFT's trials include its best whole poses. Starts were put in contact, so a barrier may lie between the gas and a structure here.", "known_errors": "Against 16 measured energies of NH₃ and small organic molecules on Cu, Ag, Au and Pt, r²SCAN+rVV10 failed our check. It missed them by 0.22 eV on average (31% of their mean), always binding too strongly, and changes between like cases by 0.22 eV (42%). The other methods' errors in the energies were 11% in rev-vdW-DF2, 34% in vdW-DF2 and 55% in RPBE (4 cases). None of those adsorbates had Cr. Against the RPA on its own structures, on Cu, Ru, Mo and TiN, r²SCAN+rVV10 bound molecules more strongly by 0.42 eV on average (44%, in 38 cases), and atoms and radicals by 0.45 eV (12%, in 17). rev-vdW-DF2 did so by 21% and 13%. In 70 random cases, two searches that were at least as thorough as this one differed by over 0.05 eV in five (by up to 1.2 eV, or about 50%), and in a sixth only one of them found a minimum with the molecule whole. So a lower structure is missed in a few per cent or more. In 25 cases, 1.3 to 2 times the area moved the energy by 0.02 eV on average (1%), and 0.19 at most. On ten metallic faces two more held layers moved CO's and O's energies by 0.06 eV on average (2%), and by 0.13 at most.", "adsorption_energy_eV": {"r²SCAN+rVV10": -0.96, "rev-vdW-DF2": -0.77, "vdW-DF2": -0.69}, "agreement": "The 3 functionals agree on the sign. They span 0.27 eV, or 28% of r²SCAN+rVV10's value.", "log10_of_the_desorption_rate_per_s": {"about": "Only an estimate, which takes the binding energy for the barrier. Its prefactor of 1e16 per second is assumed, and could be off by two or three powers of ten. Each 0.1 eV of error in the energy is about another, and r²SCAN+rVV10 mostly binds too strongly, so the true rate is probably higher, and may lie outside the range. A reaction may come first.", "150 °C": {"r²SCAN+rVV10": 5, "range_over_the_functionals": [5, 8]}, "300 °C": {"r²SCAN+rVV10": 8, "range_over_the_functionals": [8, 10]}}, "in_r²SCAN+rVV10": {"geometry": {"about": "A bond here is a distance within 0.4 Å of the sum of two covalent radii, or 0.3 Å with H.", "binding": "No atom of it is within bonding distance of the surface, and it has no ordinary hydrogen bond.", "pair_that_comes_nearest_to_a_bond_ang": {"adsorbate H to surface Cu": 2.71}, "height_of_its_lowest_C_over_the_outermost_Cu_ang": 3.45, "its_most_changed_bonds_free_and_adsorbed_ang": {"Cr–C": [[2.114, 2.166], [2.114, 2.165], [2.094, 2.135], [2.094, 2.135]]}, "largest_move_in_the_slab_but_for_H_ang": {"Cu": 0.01}, "shortest_distance_to_its_periodic_images_ang": 5.25}, "parts_of_the_energy_eV": {"straining_the_slab": 0.0, "straining_the_adsorbate": 0.04, "between_its_periodic_images_without_the_slab": -0.02, "joining_the_two_in_those_shapes": -0.98}, "rVV10's_term_within_the_whole_eV": -0.48, "bader_charges_e": {"net_on_the_adsorbate's_atoms": 0.33}, "dipole_of_the_free_adsorbate_debye": 0.43, "work_function_clean_and_covered_eV": [4.93, 2.96], "d_band_centre_of_the_clean_site_from_the_fermi_level_eV": {"Cu": -2.61}, "moments_muB": {"free_adsorbate": 2.0, "clean_slab": 0.0, "slab_with_the_adsorbate": 2.46, "of_which_on_the_adsorbate_by_hirshfeld": 2.44}, "structure": {"about": "In Å, from the slab's nearest atom, with z along the outward normal.", "cell_ang": [[10.07, 0.0, 0.0], [-5.035, 8.721, 0.0], [0.0, 0.0, 27.0]], "adsorbate": ["Cr -1.39 -1.13 4.35", "C -2.56 -2.89 4.82", "C -1.40 -2.82 5.66", "C -0.25 -2.91 4.82", "C -0.70 -3.04 3.47", "C -2.12 -3.03 3.48", "H -3.59 -2.83 5.14", "H -1.40 -2.72 6.73", "H 0.78 -2.88 5.14", "H -0.08 -3.09 2.59", "H -2.75 -3.07 2.60", "C -1.37 0.57 5.65", "C -2.52 0.67 4.80", "C -2.06 0.79 3.46", "C -0.65 0.77 3.47", "C -0.21 0.63 4.82", "H -1.38 0.48 6.72", "H -3.55 0.64 5.11", "H -2.69 0.84 2.57", "H -0.02 0.81 2.59", "H 0.81 0.58 5.14"], "nearest_atoms_of_the_slab": ["Cu 0.00 0.00 0.00", "Cu -2.52 0.00 0.00", "Cu 0.00 -4.36 0.00", "Cu -2.52 -4.36 0.00", "Cu -3.78 -2.18 0.01", "Cu -1.26 -2.17 0.00", "Cu 1.26 -2.18 0.01", "Cu -3.78 2.18 0.01", "Cu -1.26 2.18 0.00", "Cu 1.26 2.18 0.01", "Cu -5.04 0.00 0.01", "Cu -5.04 -4.36 0.01", "Cu 2.52 0.00 0.01", "Cu 2.52 -4.36 0.01"]}}, "as_the_other_functionals_relaxed_it": {"rev-vdW-DF2": {"lattice_longer_by_percent": 1.3, "distance_from_its_H_to_Cu_ang": 2.81}, "vdW-DF2": {"lattice_longer_by_percent": 5.4, "distance_from_its_H_to_Cu_ang": 2.9}}, "orbital_levels_from_the_vacuum_eV": {"about": "An empty level within 1.2 eV of the vacuum is left out.", "r²SCAN+rVV10": {"free_adsorbate": {"highest_filled": -3.34, "lowest_empty": -1.8}}}, "runs_below": "They are those on the slab with its adsorbate, and any that ran out of memory. The references' had like inputs, and are left out with their warnings. The first steps were stopped after six on purpose, which the DFT code can call a failure.", "run_times": ["relaxations with a learned potential, and not DFT (85 atoms): 29 s on one shared H100.", "search for poses with the learned potential PET-MAD-S 1.6.0 and D3, 2 runs (85 atoms): 959 to 1,099 s each on 16 vCPUs (AMD EPYC).", "r²SCAN+rVV10 first steps from several poses in the DFT code, 4 runs (85 atoms): 1,588 to 2,772 s each on 8 vCPUs (AMD EPYC, Intel Xeon).", "r²SCAN+rVV10 relaxation, 5 runs (85 atoms): 297 to 899 s each on 8 vCPUs (AMD EPYC).", "r²SCAN+rVV10 single point, 3 runs (85 atoms): 211 to 651 s each on 32 vCPUs (AMD EPYC, Intel Xeon).", "rev-vdW-DF2 relaxation (85 atoms): 469 s on 8 vCPUs (AMD EPYC).", "rev-vdW-DF2 single point (85 atoms): 129 s on 32 vCPUs (AMD EPYC).", "vdW-DF2 relaxation (85 atoms): 844 s on 8 vCPUs (AMD EPYC).", "vdW-DF2 single point (85 atoms): 173 s on 32 vCPUs (AMD EPYC)."]}